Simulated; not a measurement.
{"formula": "LaYFe2Si2", "space_group": "P4mm", "property": "electric field gradients and quadrupole couplings", "method": {"name": "r²SCAN", "program": "dft", "known_error": "In our tests on 74 crystals, none a known magnet or with a U, 83 quadrupole couplings lay typically 10% from the measured ones, but small ones can be far off, and in four salts with nearly degenerate d orbitals Fe's Mössbauer splittings were mostly 1.6 to 3 times too large."}, "notes": ["The gradients are for atoms at rest. Vzz is the tensor's principal value of largest size. A coupling is the size of eQVzz/h, for the isotope's tabulated quadrupole moment Q (Stone, IAEA, INDC(NDS)-0833, 2021). A site's number counts its element's sites in the structure's order.", "The gradients are those of the magnetic state, whose order, uneven filling of the orbitals or slight distortion can give a site a gradient or an asymmetry that the structure's symmetry forbids. Where it makes a site's atoms differ, the largest is given. An NQR line leaves out the hyperfine field of that order, which would split it.", "The remaining notes are on the crystal's structure and ground state.", "r²SCAN puts the magnetic metals Cr, Fe and Co too low in energy beside many of their compounds, so one that has been made can seem unstable, most of all where that element is among its competing phases.", "r²SCAN can give a metal moments that are too large, or that the real one lacks, and can choose the wrong order."], "caution": "Some of these results are doubtful; see the notes after them.", "values": {"sites": {"La": {"Vzz_1e21_V_per_m2": -1.13, "asymmetry": 0.28, "Vzz_axis": "along c (towards a neighbouring Si)", "isotope": "139La", "quadrupole_coupling_size_MHz": 5.65, "highest_NQR_line_MHz": 1.2}, "Y": {"Vzz_1e21_V_per_m2": 3.41, "asymmetry": 0.18}, "Fe": {"Vzz_1e21_V_per_m2": -1.45, "asymmetry": 0.48}, "Si1": {"Vzz_1e21_V_per_m2": 0.65, "asymmetry": 0.7}, "Si2": {"Vzz_1e21_V_per_m2": 1.61, "asymmetry": 0.06}}}, "structure": {"cell": {"a": 4.127, "c": 6.884}, "sites": [["La", "1a", 0, 0, 0], ["Y", "1b", 0.5, 0.5, 0.3636], ["Fe", "2c", 0.5, 0, 0.6643], ["Si", "1a", 0, 0, 0.4827], ["Si", "1b", 0.5, 0.5, 0.8437]], "relaxed_in": "r²SCAN", "starting_structure": "a calculated one from the Open Quantum Materials Database"}, "ground_state": {"method": "r²SCAN", "program": "dft", "energy_above_hull_meV_per_atom": 81, "magnetic_order": "antiferromagnetic"}, "notes_on_the_results": {"notes": ["At Y, Fe, Si1 and Si2, a coarser mesh of k-points may change the gradient by up to a quarter, or by 0.04 × 10²¹ V/m² where it is small.", "The remaining notes are on the crystal's structure and ground state.", "In its magnetic order, a distortion strains the crystal by up to 0.8%, which is averaged out in the structure that is given."]}, "run_times": {"this_property": ["r²SCAN single point with electric field gradients, 2 runs (12 atoms, spin-polarised): 59 s (360 k-points) and 1.8 min (784 k-points) on 16 vCPUs (AMD EPYC)."]}}